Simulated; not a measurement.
{"formula": "La4GeBiTe2", "space_group": "P2/m", "property": "optical response and colour of a metal", "method": {"name": "r²SCAN+rVV10", "program": "dft", "known_error": "In our tests on 21 metals, its reflectance near 633 nm missed the measured one by 4 percentage points in the median, but by 19 to 28 in copper, TiN and AuAl₂, and in an earlier test by 38 in VN."}, "notes": ["The spectrum is that of independent particles, without local fields or spin–orbit coupling. The free electrons' damping isn't calculated, but taken as 0.1 eV. The transitions between bands are smeared by 0.1 eV, and their lifetimes, which would smooth peaks and dips, are left out.", "A reflectance is a flat surface's at normal incidence, and the colour is that of its mirror reflection in daylight. They and ε are means over polarisations. The film is free-standing and has that mean ε, and the sunlight is AM1.5G. The sphere is far smaller than the wavelength, and a value for a range is a mean over photon energy.", "r²SCAN+rVV10 misplaces the f levels of La, so the transitions from or to them are unreliable.", "The lowest plasmon is taken as the first energy at which ε₁ rises through zero with an ε₂ under 2, or under 5 if that zero is sharp. The strongest peak of energy loss can lie far higher."], "structure": {"cell": {"a": 7.924, "b": 4.557, "c": 7.939, "beta": 109.3}, "sites": [["La", "2m", 0.2374, 0, 0.7589], ["La", "2n", 0.2306, 0.5, 0.2322], ["Ge", "1a", 0, 0, 0], ["Bi", "1f", 0, 0.5, 0.5], ["Te", "1e", 0.5, 0.5, 0], ["Te", "1g", 0.5, 0, 0.5]], "relaxed_in": "r²SCAN+rVV10", "starting_structure": "a calculated one from the Alexandria database"}, "values": {"unscreened_plasma_energy_of_free_electrons_eV": 3.03, "least_unscreened_plasma_energy_over_polarisations_eV": 2.96, "polarisation_of_plasmon_and_onset": "none, as they are those of the mean ε", "lowest_plasmon_eV": 0.83, "interband_onset_eV": null, "width_of_clear_window_above_plasmon_eV": 0.14, "reflectance_percent": {"450 nm": 34, "550 nm": 34, "633 nm": 31, "650 nm": 31}, "permittivity_at_633_nm": {"ε1": 7.6, "ε2": 7.3}, "interband_ε2": {"0.5 eV": 1.1, "0.75 eV": 0.34, "1 eV": 1.3, "1.25 eV": 5.5, "1.5 eV": 8.3, "2 eV": 7.1, "3 eV": 8.9, "5 eV": 9.5}, "colour_CIELAB": {"L*": 64, "a*": -2, "b*": -1, "C*": 2}, "sunlight_absorbed_by_an_opaque_piece_percent": 65, "daylight_through_a_10_nm_film_percent": 45, "width_of_hyperbolic_range_eV": 0.0, "absorption_of_a_small_sphere_in_water_um2_per_um3": {"400 to 700 nm": 12, "700 to 1350 nm": 4.8}, "mean_interband_ε2_from_800_to_2500_nm": 3.2}, "ground_state": {"method": "r²SCAN+rVV10", "program": "dft", "energy_above_hull_meV_per_atom": 15, "magnetic_order": "none"}, "notes_on_the_results": {"notes": ["The free electrons' plasma energy is 3.03 eV (3.1 along b, 3.0 at 32° from a and 3.0 at 12° from c). With the transitions between bands, the lowest plasmon lies at 0.83 eV, where the mean ε₁ rises through zero and ε₂, with the free electrons' part, is 2.0. With such a loss a zero counts only if its width is under a fifth of its energy, and this one's width is 0.10 eV, which depends on the assumed damping.", "Up to 8 eV, the mean ε₂ of the transitions between bands has local peaks of 8.4 at 1.6 eV and 10 at 4.8 eV. It is already over 1 at 0.3 eV, the lowest energy that is looked at, so no onset is given. But it falls under 1 higher up. Counting only energies below 5 eV, it stays there longest from 0.52 eV, and that stretch ends at 0.97 eV. It stays under 1 from the plasmon up to 0.97 eV, which is a clear window of 0.14 eV.", "At 633 nm, depending on the polarisation, the reflectance runs from 30 to 33%, a contrast of 4 points by the unrounded values.", "Between 0.5 and 5 eV, a small sphere of it in water absorbs with its most prominent peak at 0.75 eV, where its cross-section for each volume is 31 μm² per μm³ and ε is −3.5 + 2.5i for the polarisation that absorbs most. By 5 eV that cross-section has risen further, to 48. The sphere's plasmon needs ε₁ near −3.5 and a small ε₂.", "From 4.91 eV to 5.81 eV, ε₁ is negative for one polarisation and positive for another. But to count as hyperbolic it has to be larger in size than ε₂ in both, and no such range is 0.05 eV wide. Within that stretch it comes nearest at 5.40 eV, where ε is −0.81 + 8.2i nearly perpendicular to the bc plane and 0.86 + 8.2i along b."]}, "run_times": {"this_property": ["r²SCAN+rVV10 single point with independent-particle optics (8 atoms, 240 k-points, 120-point k-mesh for the optics, 175 bands, k·p interpolation between the k-points): 52 s on 16 vCPUs (AMD EPYC)."]}}